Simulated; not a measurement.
{"formula": "Cs3Eu2Cl9", "space_group": "P-3m1", "property": "band gap", "method": {"name": "HSE06, without phonons or spin–orbit coupling", "program": "dft", "known_error": "We have no test on trivalent europium, whose empty 4f level may set the gap, and in our tests on three chalcogenides of divalent europium, whose gaps start from 4f levels, HSE06 was 1 to 1.5 eV narrower than the measured gap."}, "notes": ["The least direct gap is taken within one spin.", "HSE06 with spin–orbit coupling isn't set up here for magnets.", "Spin–orbit coupling, which is left out, splits a partly filled f shell, and may change this gap markedly.", "The remaining notes are on the crystal's structure and ground state.", "r²SCAN puts Eu's filled 4f levels too high, which narrows the gap of a compound of divalent Eu or closes it, and its volume can be 5% too small. It also binds trivalent Eu too weakly, by about 0.6 eV for each Eu atom beyond its usual error, in our test against measurement.", "r²SCAN+rVV10 can choose the wrong magnetic order, or give one to a crystal that really has none."], "caution": "The crystal's structure or ground state is in some doubt; see the notes after the results.", "structure": {"cell": {"a": 7.538, "c": 9.242}, "sites": [["Cs", "1a", 0, 0, 0], ["Cs", "2d", "1/3", "2/3", 0.3511], ["Eu", "2d", "1/3", "2/3", 0.8164], ["Cl", "3e", 0.5, 0, 0], ["Cl", "6i", 0.1633, 0.8367, 0.6718]], "relaxed_in": "r²SCAN+rVV10", "starting_structure": "a calculated one, made by putting other elements into a structure from the Materials Project or the Crystallography Open Database and relaxing it with the learned potential PET-OMat"}, "values": {"band_gap_eV": 2.23, "gap_type": "indirect", "valence_top_at": "A", "conduction_bottom_at": "Γ", "least_direct_gap_eV": 2.26, "least_direct_gap_at": "A", "band_gap_with_spin_orbit_eV": null}, "ground_state": {"method": "r²SCAN+rVV10", "program": "dft", "energy_above_hull_meV_per_atom": 32, "band_gap_eV": 0.17, "magnetic_order": "ferromagnetic", "kind_of_order_is_decided_in_this_method": false}, "notes_on_the_results": {"notes": ["Both edges belong to the majority spin.", "The remaining notes are on the crystal's structure and ground state.", "The crystal's relaxation began in space group P321 with 14 atoms in the primitive cell, and ended within 0.03 Å of the higher symmetry of space group P-3m1.", "Another structure of this formula, one built by analogy with a form of Cs₃Y₂Cl₉, in space group R-3c, lies 16 meV per atom below the crystal.", "Its Eu has a moment of about 6 μB, which marks it as trivalent, or nearly so. The real trivalent ion has no moment in its ground state, since its orbital moment, which is left out here, cancels its spin. r²SCAN+rVV10 also puts its one empty majority-spin 4f level at or just above the Fermi level, which closes any real gap or makes it far too narrow.", "The magnetic order is undecided, since the lowest states are too close to rank with confidence."]}, "run_times": {"this_property": ["HSE06 single point with band energies (14 atoms, 18 k-points, bands at 2 k-points, spin-polarised): 1.9 min on 16 vCPUs (Intel Xeon)."]}}